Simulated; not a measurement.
{"formula": "InGeSe3", "space_group": "P-31m", "property": "quasiparticle band gap", "method": {"name": "G₀W₀ from r²SCAN, without phonons or spin–orbit coupling, but for the values that name the coupling", "program": "dft", "known_error": "In our tests on 16 semiconductors with heavy atoms, none an oxide, G₀W₀ from r²SCAN missed the measured band gap by 0.2 eV on average without spin–orbit coupling, and by 0.13 with it."}, "notes": ["For the gap with spin–orbit coupling, each band edge is moved as the coupling moves it in r²SCAN.", "The DFT code gives the quasiparticle levels, and our own scripts extrapolate them in plane waves and k-points and interpolate them onto a denser mesh of k-points.", "Coordinates of k are in the reciprocal axes of the conventional cell."], "values": {"band_gap_eV": 1.59, "gap_type": "indirect", "valence_top_at": "near k = (0.36, 0.23, 0.11)", "conduction_bottom_at": "Γ", "least_direct_gap_eV": 1.98, "least_direct_gap_at": "Γ", "numerical_error_eV": 0.06, "quasiparticle_weight_at_valence_top": 0.77, "quasiparticle_weight_at_conduction_bottom": 0.79, "gap_between_the_same_states_in_r²SCAN_eV": 1.06, "gap_between_the_same_states_with_bare_exchange_eV": 6.1, "band_gap_with_spin_orbit_eV": 1.57, "least_direct_gap_with_spin_orbit_eV": 1.87}, "structure": {"cell": {"a": 6.6, "c": 6.79}, "sites": [["In", "2c", "1/3", "2/3", 0], ["Ge", "2e", 0, 0, 0.174], ["Se", "6k", 0.3459, 0, 0.2621]], "relaxed_in": "r²SCAN+rVV10", "starting_structure": "a calculated one, made by putting other elements into a structure from the Materials Project or the Crystallography Open Database and relaxing it with the learned potential PET-OMat"}, "ground_state": {"method": "r²SCAN+rVV10", "program": "dft", "energy_above_hull_meV_per_atom": 0, "band_gap_eV": 1.03, "magnetic_order": "none"}, "notes_on_the_results": {"notes": ["G₀W₀ starts from r²SCAN without rVV10, whose gap on this structure is 1.06 eV.", "On 64 k-points, with the screening and the empty bands cut off at 100 eV, G₀W₀'s gap is an unconverged 1.57 eV. Extrapolating the mesh, from 24 and 64 points, changes that by +0.01 eV. Extrapolating the basis, by runs with harder PAW files and cutoffs of up to 260 eV on a coarser mesh, and by a remainder that is fitted to higher cutoffs in small cells, changes it by +0.01 eV. An edge lies between the mesh's points, where the correction is interpolated. The numerical error is about ±0.06 eV, mostly from the basis.", "Spin–orbit coupling changes r²SCAN's gap by under 0.02 eV."]}, "run_times": {"this_property": ["G₀W₀@r²SCAN quasiparticle energies with their ground state, 4 runs (10 atoms): from 29 s (3 k-points, 657 bands, 100 eV screening cutoff) to 1.7 min (3 k-points, 1,316 bands, 165 eV screening cutoff) on 4 vCPUs (Intel Xeon), summing to 4.7 min.", "G₀W₀@r²SCAN quasiparticle energies with their ground state, 2 runs (10 atoms): 22 s (4×4×4 k-mesh, 657 bands, 100 eV screening cutoff) and 36 s (3 k-points, 2,521 bands, 260 eV screening cutoff) on 16 vCPUs (AMD EPYC).", "r²SCAN+rVV10 single point with band energies, 2 runs (10 atoms, 4×4×4 k-mesh): 4 s (bands at 2 k-points) and 9 s (bands at 13 k-points) on 4 vCPUs (Intel Xeon 6975P-C).", "r²SCAN single point, 2 runs (10 atoms): 8 s (4×4×4 k-mesh) and 12 s (192 k-points) on 4 vCPUs (Intel Xeon 6975P-C).", "r²SCAN single point with band energies, 2 runs (10 atoms, 4×4×4 k-mesh): 3 s (bands at 55 k-points) and 3 s (bands at 42 k-points) on one H100 GPU.", "r²SCAN single point with band energies (10 atoms, 4×4×4 k-mesh, bands at 26 k-points): 4 s on 16 vCPUs (AMD EPYC).", "r²SCAN single point with band energies, 2 runs (10 atoms, 4×4×4 k-mesh): 8 s (bands at 2 k-points) and 18 s (bands at 42 k-points) on 4 vCPUs (Intel Xeon).", "r²SCAN+SOC single point with band energies (10 atoms, 4×4×4 k-mesh, with a search for the band edges over many further k-points): 9 s on 16 vCPUs (AMD EPYC).", "Together these used 42 vCPU-minutes and 6 s of an H100."]}}